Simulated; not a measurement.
{"formula": "YNiGa4", "space_group": "Cmcm", "property": "Seebeck coefficient against doping and temperature", "of": {"carriers": "electrons"}, "method": {"name": "Boltzmann equation at a constant relaxation time, on HSE06's bands with spin–orbit coupling, as our own script fitted them to its levels and r²SCAN's", "program": "The DFT code and BoltzTraP2 26.3.1", "known_error": "In our tests on five undoped semimetals at 300 K, it had the wrong sign in two, and missed the measured coefficients by 8 to 79 μV/K, while it gave another, Fe₂VAl, a false gap of about 1 eV. In later tests with the DFT code on ScAs and WSi₂, whose bands overlap by over 1 eV, it had the right signs, and missed their small coefficients by up to 7 μV/K. Our only test on a doped crystal whose bands overlap by over 0.1 eV in r²SCAN was Cu₃SbSe₄, which is really a semiconductor, and there it missed measured coefficients by up to 370 μV/K."}, "notes": ["Each mass is that of one parabolic band with as many electrons and the same conductivity or Seebeck coefficient. Those are of the electrons alone, and count the undoped crystal's own among them. The Seebeck mass is null where no such band was found.", "The values without an axis are for grains of all orientations side by side.", "While one sign of carrier conducts, the coefficient depends on how the relaxation time changes with energy, and not on its length. The second set of values has scattering in proportion to the density of states, which in doped crystals missed measurements by more, nearly always falling short, and sometimes had the wrong sign. Among undoped semimetals it had the measured sign in CoSi, NbP, NbAs, TaAs and ScAs, but on r²SCAN's bands not in Fe₂VAl.", "Doping only moves the Fermi level in the static crystal's bands, which is crude at 10²¹ per cm³. Phonon drag and polarons are left out, and whether the crystal can be so doped or so heated isn't calculated."], "caution": "Some of these results are doubtful; see the notes after them.", "structure": {"cell": {"a": 4.06, "b": 15.184, "c": 6.543}, "sites": [["Y", "4c", 0, 0.3815, 0.25], ["Ni", "4c", 0, 0.7242, 0.25], ["Ga", "4a", 0, 0, 0], ["Ga", "4c", 0, 0.5717, 0.25], ["Ga", "8f", 0, 0.1865, 0.0524]], "relaxed_in": "r²SCAN", "starting_structure": "a calculated one from the Materials Project"}, "values": {"seebeck_coefficient_microvolt_per_K": null}, "ground_state": {"method": "r²SCAN", "program": "dft", "energy_above_hull_meV_per_atom": 8, "magnetic_order": "none"}, "notes_on_the_results": {"notes": ["The interpolation misses further points by about 32 meV and puts a band edge 58 meV beyond every calculated level, which is more than our check allows. So the figures are only a guide, and aren't counted as this crystal's values.", "The bands are r²SCAN's, corrected by a fit to HSE06's own levels at 54 k-points. Near the edges the fit misses a point that is left out of it by about 18 meV, on average.", "The bands have an overlap of 2.81 eV, against an overlap of 2.35 eV in r²SCAN with spin–orbit coupling. A narrow gap or an overlap can change much with the method, and these results with it.", "Within 0.3 eV of their bottom, the conduction bands have minima at the zone-boundary point k = (0.5, 0.5, 0) (2 valleys). Here k is in the reciprocal axes of the conventional cell. Valleys with a barrier of under 15 meV between them count as one.", "BoltzTraP2 interpolated the bands from 786 k-points that symmetry leaves distinct, and misses further points in and around the overlap by about 32 meV.", "If the real crystal has a gap, even HSE06 may leave it too narrow or closed, since the structure was relaxed without one, which can move the bonds that set it.", "The undoped crystal's own electrons and holes change the coefficient by 10 μV/K or more up to 10²¹ per cm³ at 300 K, up to 10²¹ at 600 K and up to 10²¹ at 900 K, and the second set's often at heavier doping and lower temperature too. Those values, of which some even have their sign reversed, hang on the overlap, and on giving electrons and holes the same relaxation time.", "The undoped values hang on the overlap, and the coefficient above all on the assumption that electrons and holes have the same relaxation time.", "No doping that was calculated gives the coefficient the carriers' own sign, so they have no power factor."]}, "run_times": {"this_property": ["r²SCAN+SOC single point with band energies, 13 runs (12 atoms, 320 k-points): from 31 s (bands at 12 k-points) to 64 s (bands at 85 k-points) on 16 vCPUs (AMD EPYC), summing to 11 min.", "Gaussian-process model of a hybrid's correction to the bands, 4 runs: 1 to 2 s each on 4 vCPUs (Intel Xeon), summing to 5 s.", "HSE06+SOC single point with band energies, 6 runs (12 atoms, 36 k-points, light settings): from 4.9 min (bands at 6 k-points) to 9.9 min (bands at 9 k-points) on 32 vCPUs (AMD EPYC), summing to 41 min.", "BoltzTraP2, band interpolation and Boltzmann transport (12 atoms, 20 bands, 786 irreducible k-points): 33 s on 4 vCPUs (Intel Xeon).", "BoltzTraP2, band interpolation and search for valleys (12 atoms, 20 bands, 786 irreducible k-points): 20 s on 4 vCPUs (Intel Xeon).", "Together these used 25 vCPU-hours."]}}